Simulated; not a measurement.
{"material": "amorphous La₄₄Ta₂₅Si₂₁Hf₁₀ oxide", "nominal_atomic_percent": {"Hf": 3.44, "La": 15.15, "O": 65.58, "Si": 7.23, "Ta": 8.61}, "how_its_cells_were_made": "The learned potential PET-MAD-S 1.6 cooled 6 melts of about 101 atoms (starting temperature 3700 to 4500 K) at 82 to 99 K/ps, with its pressure corrected to DFT's, to 45% of their starting temperature, and then to 300 K in a few ps. VASP, in r²SCAN+rVV10 without spin, then relaxed each glass's atoms and volume at 0 K. Springs kept the hot anions from pairing. So fast a quench leaves more disorder than a real glass has, and the composition may really crystallise or unmix.", "cell": "Number 5 of 6. One cell's values scatter about the glass's.", "atoms_in_the_cell": {"Hf": 3, "La": 15, "O": 65, "Si": 7, "Ta": 9}, "structure": {"method": "A learned potential's quench, last relaxed in r²SCAN+rVV10 by our DFT code.", "cubic_cell_side_angstrom": 11.353, "positions_angstrom": {"Hf": [[8.29, 7.82, 9.4], [2.48, 8.76, 3.03], [10.39, 10.74, 9.68]], "La": [[5.84, 10.97, 9.76], [0.98, 5.13, 4.4], [2.22, 9.6, 8.63], [5.22, 6.36, 4.76], [5.98, 8.1, 0.81], [8.63, 2.32, 9.17], [2.47, 1.11, 4.91], [10.75, 9.01, 6.01], [6.22, 1.65, 4.73], [0.25, 7.5, 11.11], [0.25, 3.41, 0.27], [5.25, 3.41, 10.5], [2.98, 4.16, 7.29], [8.08, 1.48, 1.29], [10.11, 2.13, 5.78]], "O": [[1.89, 5.35, 11.1], [5.85, 1.6, 2.12], [9.62, 9.02, 10.31], [3.23, 5.78, 3.44], [9.76, 0.97, 10.8], [10.33, 6.62, 9.08], [10.61, 5.71, 0.85], [9.07, 4.11, 7.41], [4.44, 0.32, 3.99], [6.21, 7.76, 6.26], [10.89, 1.69, 8.11], [1.29, 9.88, 1.65], [5.28, 4.83, 6.59], [6.03, 10.59, 0.72], [9.2, 3.49, 1.94], [0.73, 9.79, 10.61], [9.57, 11.23, 2.22], [9.37, 3.91, 10.74], [1.95, 7.3, 1.68], [2.82, 6.15, 6.06], [4.06, 6.53, 0.13], [10.33, 6.67, 6.09], [0.11, 1.12, 4.12], [3.85, 5.13, 9.27], [1.48, 4.34, 2.09], [8.57, 8.58, 7.46], [6.31, 3.98, 3.41], [2.27, 7.41, 9.61], [0.01, 10.19, 8.02], [4.36, 4.17, 1.43], [7.08, 11.02, 3.4], [4.14, 10.9, 7.86], [6.82, 1.62, 10.57], [1.37, 3.23, 9.4], [9.46, 11.12, 6.0], [2.14, 1.31, 7.62], [7.55, 6.27, 8.25], [4.25, 9.34, 2.28], [1.25, 7.59, 4.4], [8.34, 2.33, 4.12], [3.33, 0.6, 1.35], [6.63, 8.76, 9.91], [6.84, 4.31, 0.79], [6.67, 3.62, 8.63], [8.53, 11.18, 8.61], [0.58, 4.72, 7.16], [1.63, 10.41, 4.0], [1.99, 3.28, 5.25], [7.78, 1.53, 6.79], [8.41, 5.77, 2.59], [1.15, 0.75, 10.01], [7.64, 4.98, 5.38], [8.04, 6.64, 11.11], [6.93, 10.37, 6.6], [3.38, 10.43, 10.62], [1.72, 8.52, 6.72], [5.68, 6.26, 2.33], [0.69, 0.97, 1.37], [3.63, 8.31, 4.76], [4.32, 1.88, 6.45], [10.49, 9.56, 3.67], [10.17, 4.2, 4.58], [8.23, 8.8, 4.89], [4.26, 1.82, 9.15], [7.98, 8.69, 1.97]], "Si": [[1.01, 1.81, 8.77], [3.06, 6.15, 10.23], [5.82, 4.67, 2.02], [7.4, 8.78, 6.31], [2.4, 7.64, 5.59], [8.21, 11.32, 7.01], [3.83, 1.11, 7.79]], "Ta": [[8.49, 4.25, 3.75], [4.92, 11.32, 2.13], [2.87, 5.55, 1.65], [8.51, 9.81, 3.25], [10.36, 5.56, 7.52], [7.06, 4.83, 7.26], [8.81, 5.19, 0.74], [0.09, 11.12, 2.83], [1.9, 11.1, 0.22]]}}, "density": {"method": "The volume that VASP's r²SCAN+rVV10 gave after the learned potential's quench.", "known_error": "It was 4% from the measured density (root mean square) in 45 oxide glasses and dense films.", "g_per_cm3": 6.22}, "thermal_conductivity": {"method": "Calculated by the harmonic theory of Allen and Feldman, in r²SCAN+rVV10 without spin, by our plane-wave PAW DFT code. That relaxed the cell's atoms again at its volume, to 0.003 eV/Å, and found its force constants by perturbation theory, at 500 eV and Γ. They were interpolated to 4×4×4 wavevectors, with the long-ranged forces of the Born charges. A mode's diffusivity sums its couplings to the others by the heat flux, and we gave that sum's delta function a Gaussian's standard deviation of 1 meV, which is four spacings of the lower half of the modes. The modes have Bose–Einstein statistics, and the structure is frozen at every temperature. Anharmonicity, the long free paths of sound waves, any electrons' heat and a film's interfaces are left out.", "known_error": "It usually reads low, and it failed its check on films. For about 55 bulk oxide glasses at room temperature, it gave a median 0.8 of the measured value, and 0.65 to 1.1 for eight in ten. About a quarter of those were measured as diffusivities, which we multiplied by our own heat capacities. For 19 oxide and nitride films the median was 0.8 too, but that range was 0.5 to 1.6, and it predicted the changes between one laboratory's films no better than assuming none. In–Zn and In–Ga–Zn oxides read 0.45 to 0.75, and no oxide of Hf or Zr could be checked. Other temperatures are nearly unchecked, and the cold values can be much lower still, as Si₃N₄'s was at 100 K.", "at_300_k_w_per_m_k": 0.619, "along_x_y_and_z_at_300_k_w_per_m_k": [0.606, 0.608, 0.644], "by_temperature_w_per_m_k": {"100 K": 0.353, "150 K": 0.458, "200 K": 0.531, "250 K": 0.583, "300 K": 0.619, "400 K": 0.666, "500 K": 0.692, "600 K": 0.708}}, "dielectric_response": {"method": "Perturbation theory in r²SCAN+rVV10 by our DFT code, on a shifted 2×2×2 mesh, with the ions' part from the harmonic modes at Γ. One soft mode can dominate that part in a cell.", "known_error": "These weren't themselves checked against measurements. In 356 oxide cells both constants were a median 2% above those of a method in VASP, whose static constant erred by about 25% against measured oxides. That one was 1.6 to 1.8 times too high for five of nine films with much La or Zr, and only 0.4 to 0.6 of the four highest measured constants, those of Nb₂O₅, SrTa₂O₆, LaLuO₃ and a bismuth borate.", "electronic_dielectric_constant": 3.73, "static_dielectric_constant": 16.7, "mean_born_charges_e": {"Hf": 5.02, "La": 4.21, "O": -2.29, "Si": 3.23, "Ta": 5.36}}, "run_times": ["r²SCAN+rVV10 relaxation, perturbation theory with a field and Allen–Feldman sums in our DFT code (99 atoms): 618 s on 16 vCPUs (AMD EPYC)."]}